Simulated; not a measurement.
{"formula": "CaH4As2O8", "space_group": "P-1", "property": "surface energy and band edges", "of": {"face": "(0 1 -1)", "terminations": ["H (out of HO), with O (out of HO) at 0.33 Å, O at 0.79 Å, half a plane of H at 1.02 Å, As at 1.55 Å, H (out of HO) at 1.72 Å, O at 1.83 Å, O (out of HO) at 2.08 Å and O at 2.87 Å beneath it as cut", "H (out of HO), with O (out of HO) at 0.33 Å, O at 0.79 Å, half a plane of H at 1.02 Å, As at 1.55 Å, H (out of HO) at 1.72 Å, O at 1.83 Å, O (out of HO) at 2.08 Å and O at 2.87 Å beneath it as cut"]}, "method": {"name": "r²SCAN on a slab, with HSE06 for the band edges that are marked so", "program": "dft", "known_error": "In our tests on ten faces, ionisation energies were on average 0.4 eV off in HSE06 and 0.8 in r²SCAN, and up to 1.1 and 1.7 too low (MgO), and seven faces' affinities 0.3 and 0.4 eV off on average, and up to 0.9 and 1.2; the surface energy is untested."}, "notes": ["The band edges are the crystal's own, and leave out the face's states in the gap, which either side may hold.", "The cut isn't flat, but goes round some atoms.", "The cut breaks 4.0 Ca–O (2.76 Å) and 4.0 H–O (1.20 Å) bonds per nm², besides 8.0 H···O (1.65 to 1.93 Å) hydrogen bonds, for the two new faces together.", "The slab's two sides end in the same planes, but their atoms may lie differently, so its energy and stress are their means, and any pair of numbers has one for each.", "The slab is bare and stoichiometric. A learned potential (PET-OMat) chose its cut and starting positions, from which r²SCAN relaxed it, with its middle held. A reconstruction may have been missed.", "The remaining notes are on the crystal's structure and ground state.", "The gap in r²SCAN is typically 20 to 30% too narrow, by our tests."], "caution": "Some of these results are doubtful; see the notes after them.", "structure": {"cell": {"a": 5.724, "b": 7.681, "c": 8.545, "alpha": 110.28, "beta": 109.77, "gamma": 92.68}, "sites": [["Ca", "2i", 0.1866, 0.8116, 0.4163], ["H", "1a", 0, 0, 0], ["H", "1h", 0.5, 0.5, 0.5], ["H", "2i", 0.1401, 0.6056, 0.7614], ["H", "2i", 0.2243, 0.4841, 0.0085], ["H", "2i", 0.4227, 0.1766, 0.0691], ["As", "2i", 0.1704, 0.2326, 0.3135], ["As", "2i", 0.4851, 0.239, 0.8427], ["O", "2i", 0.0251, 0.0924, 0.3759], ["O", "2i", 0.0327, 0.4331, 0.3284], ["O", "2i", 0.1607, 0.1361, 0.1012], ["O", "2i", 0.2201, 0.3248, 0.8131], ["O", "2i", 0.2616, 0.5987, 0.1206], ["O", "2i", 0.4237, 0.7908, 0.9539], ["O", "2i", 0.4714, 0.3325, 0.4564], ["O", "2i", 0.497, 0.9405, 0.3267]], "relaxed_in": "r²SCAN", "starting_structure": "a measured one from the Crystallography Open Database", "slab": {"atoms": 90, "thickness_A": 19.6, "surface_cell": {"a": 5.72, "b": 9.06, "gamma": 105.9}}}, "values": {"mean_surface_energy_J_per_m2": 0.31, "ionisation_energy_eV": [7.51, 8.09], "electron_affinity_eV": [2.67, 3.25], "ionisation_energy_hse06_eV": [8.38, 8.97], "electron_affinity_hse06_eV": [2.28, 2.88], "filled_surface_states_above_valence_top_eV": 0.35, "mean_tensile_surface_stress_averaged_over_directions_N_per_m": 0.3, "outer_atoms_move_out_from_slab_middle_A": [{"H": 0.39}, {"H": -0.38}]}, "ground_state": {"method": "r²SCAN", "program": "dft", "energy_above_hull_meV_per_atom": 23, "magnetic_order": "none"}, "notes_on_the_results": {"notes": ["Relaxing moves H atoms by up to 2.0 Å, so the values are of a face that has rearranged, and may no longer end as it was cut."]}, "run_times": {"this_property": ["The learned potential PET-OMat, first guess at the structure, which DFT may not use (30 atoms): 15 s on 4 vCPUs (AMD EPYC).", "The learned potential PET-OMat, screening and relaxations of candidate slabs, 5 runs: from 3.4 min (at most 128 atoms, 1 face) to 23 min (at most 128 atoms, 15 faces) on 16 vCPUs (Intel Xeon), summing to 50 min.", "r²SCAN single point, 21 runs: from 6 s (30 atoms, 48 k-points) to 8.4 min (90 atoms, 80 k-points, cell with vacuum) on 16 vCPUs, summing to 29 min.", "r²SCAN relaxation in a fixed cell, 6 runs (cell with vacuum): from 28 s (60 atoms, 6 k-points, 11 steps) to 63 s (180 atoms, 4 k-points, 8 steps) on 16 vCPUs, summing to 4.4 min.", "r²SCAN single point with band energies, 4 runs: from 8 s (30 atoms, 36 k-points, bands at 1 k-point) to 2.0 min (150 atoms, 9 k-points, bands at 17 k-points, cell with vacuum) on 16 vCPUs, summing to 5.5 min.", "r²SCAN single point with band energies (30 atoms, 24 k-points, bands at 1 k-point): 13 s on 4 vCPUs (Intel Xeon).", "HSE06 single point with band energies (30 atoms, 24 k-points, bands at 3 k-points): 61 s on 16 vCPUs (Intel Xeon).", "HSE06 single point, 3 runs (cell with vacuum): from 2.2 min (60 atoms, 6 k-points) to 5.7 min (120 atoms, 4 k-points) on 16 vCPUs (Intel Xeon), summing to 12 min.", "Together these used 27 vCPU-hours.", "These runs were for 5 cuts of its faces together."]}}